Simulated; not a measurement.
{"formula": "La2SnS5", "space_group": "Pbam", "property": "point defect", "of": {"defect": "Sb on Sn's site"}, "method": {"name": "r²SCAN supercell at one k-point, searched from several starting structures in PBEsol, corrected for its size, and set against HSE06's band edges", "program": "VASP 6.6.1, with our DFT code for the band edges and the permittivity, and pydefect 0.10.1 for the correction", "known_error": "Twenty donors' levels were 0.15 eV from measured ones on average, but the seven deeper than 0.1 eV were 0.4 off and the worst 1.4; formation energies were 0.5 eV off for Schottky and Frenkel pairs, nearly all in halides, and a like calculation of neutral oxygen vacancies was 0.8 eV off."}, "caution": "Some of these results are doubtful; see the notes after them.", "structure": {"cell": {"a": 7.978, "b": 11.352, "c": 4.024}, "sites": [["La", "4g", 0.0742, 0.3312, 0], ["Sn", "2b", 0, 0, 0.5], ["S", "2d", 0, 0.5, 0.5], ["S", "4g", 0.1867, 0.0697, 0], ["S", "4h", 0.1431, 0.7987, 0.5]], "relaxed_in": "r²SCAN", "starting_structure": "a calculated one from the Materials Project"}, "values": {"host_band_gap_eV": 0.59, "stable_charges": [1, 0, -1], "transition_levels": [{"charges": "+1/0", "above_valence_band_eV": 0.41, "below_conduction_band_eV": 0.19}, {"charges": "0/-1", "above_valence_band_eV": 0.53, "below_conduction_band_eV": 0.06}], "formation_energy_with_fermi_level_at_valence_band_top_eV": {"+1": -0.21, "0": 0.2, "-1": 0.73}, "formation_energy_with_fermi_level_in_mid_gap_eV": 0.09, "growth_for_these_energies": {"favours_the_defect": "most", "chemical_potentials_from_elements_at_0_K_eV": {"Sb": -0.28, "Sn": -1.04}, "in_equilibrium_with": ["solid La₁₀S₁₉ from the Materials Project", "solid La₂S₃ from the Materials Project", "solid LaSb₃S₆ from OQMD"]}, "unpaired_electrons": {"+1": 0, "0": 1, "-1": 0}, "capture_of_a_carrier": {"charge_before": 0, "captures": "hole", "zero_phonon_line_eV": 0.4, "relaxation_energy_eV": 0.27, "mean_phonon_energy_meV": 24, "huang_rhys_factor": 11.1, "classical_barrier_to_nonradiative_capture_eV": 0.02, "emission_peak_if_radiative_eV": null, "emission_width_at_300_K_eV": null}}, "ground_state": {"method": "r²SCAN", "program": "our DFT code", "energy_above_hull_meV_per_atom": 0, "magnetic_order": "none"}, "notes_on_the_results": {"notes": ["Charges from +1 to −1 were calculated, in a supercell of 64 atoms whose images lie 11.3 Å apart. There, at one mean-value k-point, away from Γ, VASP relaxed ten defect structures with PBEsol, and then, with r²SCAN, the best at each charge that the defect held. A relaxation stops, often at its first step in the second functional, once it is predicted to gain under 4 meV more in the first or 8 meV in the second, and that gain is counted. One that runs out of steps may have up to 50 meV left. The size correction (after Kumagai and Oba) uses a static permittivity of 22 to 27 by axis, from our DFT code's perturbation theory with r²SCAN. That functional gives this crystal a direct gap of only 0.31 eV, so the permittivity is a rough one, from a coarse k-mesh that avoids the points of high symmetry.", "Aligned by the mean electrostatic potential, HSE06's valence-band top lies 0.30 eV below r²SCAN's, and its conduction-band bottom 0.08 eV above r²SCAN's, whose gap is 0.21 eV with the supercell's settings. These values leave out spin–orbit coupling, which hardly changes the ground state's gap. Unless it is said below, a deep level stays put while those edges move, so its depth changes by that edge's shift.", "At a charge of +1, it has 6 S at 2.53 to 2.60 Å, where Sn had 6 S at 2.55 to 2.63 Å. At a charge of 0, with one unpaired electron and 74% of the atoms' spin on one Sb and six S, it has 6 S at 2.60 to 2.68 Å, where Sn had 6 S at 2.55 to 2.63 Å. At a charge of −1, it has 6 S at 2.68 to 2.74 Å, where Sn had 6 S at 2.55 to 2.63 Å.", "At a charge of 0 the defect can capture a hole from the valence-band top, which frees 0.40 eV. The atoms then move, by 2.0 amu^½ Å in mass-weighted distance, and give 0.27 eV to phonons, so the emission peaks at 0.14 eV. Of that relaxation, 0.10 eV is the correction for the cell's size, mostly for the ions' polarisation beyond it. The motion and its forces are only those within the cell. By the forces that set off that motion, the phonons' mean energy is 24 meV, and so the Huang–Rhys factor is 11. That makes the band 0.19 eV wide at half its height in the cold, and 0.29 eV at 300 K. The two states' parabolas cross 0.02 eV up, which is the classical barrier to capture without light. Any error in HSE06's gap passes into these energies. Stiff modes rule the phonons' mean energy, so the Huang–Rhys factor is a lower bound. By these energies so much of what the capture frees goes to phonons that it would hardly give light, so its peak and width are only for information. In our tests in GaN, this method's emission peaks were 0.15 to 0.9 eV too low.", "Not every starting structure settled in the search for a distortion that traps an electron at a charge of +1, so a lower state at a charge of 0 may have been missed.", "With the Fermi level less than 0.21 eV above the valence-band top its energy is below zero, so it would form until it had pushed the Fermi level back.", "The level (0/−1) lies inside r²SCAN's own conduction band, and would leave the gap if it moved with that edge to HSE06's. The level (0/−1) lies so near the conduction-band bottom that the charge −1 may not be stable. The charge 0 is stable by only 0.06 eV, which is within this method's error, so it may not be stable at all. Only the nearest neighbours are listed, so longer bonds may be left out.", "The remaining notes are on the crystal's structure and ground state.", "In r²SCAN, a gap as narrow as this crystal's is often half the real one, or less."]}, "run_times": {"this_property": ["Our DFT code, r²SCAN single point (16 atoms, 24 k-points): 13 s on 4 vCPUs (AMD EPYC).", "Our DFT code, HSE06 single point with band energies, 2 runs (16 atoms, 48 k-points): 2.0 min (bands at 1 k-point) and 2.6 min (bands at 4 k-points) on 32 vCPUs (AMD EPYC).", "Our DFT code, r²SCAN single point with band energies (16 atoms, 72 k-points, bands at 4 k-points): 24 s on 4 vCPUs (AMD EPYC).", "Our DFT code, r²SCAN DFPT permittivity and Born charges with their ground state (16 atoms, 30 k-points): 2.5 min on 16 vCPUs (AMD EPYC).", "Our DFT code, r²SCAN DFPT Γ-point phonons with their ground state (16 atoms, 30 k-points): 21 min on 16 vCPUs (AMD EPYC).", "pydefect, finite-size charge corrections, 12 runs: 2 to 3 s each on 4 vCPUs (AMD EPYC), summing to 34 s.", "Its runs, timed or not, include those on the perfect crystal, and any on an element, but not those behind its hull of competing phases."]}}